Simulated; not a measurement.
{"series": "H₂ molecules in amorphous In–Ga–Zn oxides with In:Ga = 3:1", "what_changes": "Zn's share of the cations, and the rate of cooling where the members' names differ in it", "about": "These values are gathered from the members' own records, and the series may have further members that aren't given here. A pair of members is compared in the methods that have both. The methods disagree on it if two put it in opposite orders, each by more than any stated margin, and it's otherwise too close to tell if one is within that margin. Signs are counted likewise. A percentage is null where the mean size is within the margin. Agreement between methods doesn't show that they're right.", "quantities": [{"quantity": "the mean over sites of the formation energy at charge 0, where H₂ stays whole, in eV", "methods_and_checks": ["Plane-wave PAW DFT, in periodic amorphous cells of about 72 metal atoms that a learned potential quenched and r²SCAN relaxed. r²SCAN found the structures, and the hybrids are single points there. DD-PBE0 has 1/ε∞ of exact exchange, and HISS is a double range-separated hybrid. \"HSE06, relaxed\" is no single point, but has each structure converged again in HSE06. At each charge DFT relaxed starting structures about the site, and for a full shell that stayed there a learned potential proposed more. The lowest form at the site was taken, which needn't be the lowest in the cell. Where hops were searched, it then settled, step by step, into any lower minimum that it reaches with its electrons kept, either over less than 0.2 eV or, if that minimum is no hop away, by a way no higher than its lowest hop. Values are for the settled form unless they say otherwise. Only intact H₂ was searched, and a split pair may lie lower. Its turning is treated as a harmonic vibration, which is crude in a wide void. A formation energy has the Fermi level at the conduction edge, counts O from ½O₂ and H from ½H₂ at rest, and has Kumagai and Oba's correction for a charge's images. A level (q/q′) is the Fermi level at which those charges tie. Levels are counted from the same method's conduction edge in the perfect cell, with its atoms at rest, so a negative one is in the gap and a positive one in the band. A site that has no such form, as one that traps nothing, has no value. Two sites of a cell that give the same values, as where they lead to one form, count once. The methods share their sites, so they can agree on a difference that is only the sites' scatter, and the margin is only about one standard error of a difference. From each method's conduction edge, 29 levels lay on average 0.57 eV higher in r²SCAN than in the RPA with G₀W₀'s edge, and 0.40 higher in HSE06 (19 and 14% of G₀W₀'s gap). DD-PBE0's and HISS's differed from the RPA's by 2 and 5% of it (root mean squares), though their gaps are 17% wider. In a larger sample r²SCAN's offset from the RPA was about 60% greater in Ga₂O₃ than in In-rich films, and HSE06's 35% (from seven and eight levels), so both probably understate a fall in levels with Ga. Shallow forms may ionise in a larger cell, and are commonest in films with little Ga. We found no measured energy of H₂ in such a film, so that is unchecked. In crystalline ZnO, r²SCAN's harmonic H–H stretch was 1.4% under the one that measured lines imply."], "members": [{"member": "In:Ga:Zn = 3:1:0, cooled at 10 K/ps", "note": "Over 7 of 8 sites, with a standard error of about 0.03.", "r²SCAN": 0.24, "HSE06": 0.35, "DD-PBE0": 0.34, "HISS": 0.28, "HSE06, relaxed": 0.34}, {"member": "In:Ga:Zn = 3:1:1, cooled at 10 K/ps", "note": "Over 8 of 8 sites, with a standard error of about 0.03.", "r²SCAN": 0.11, "HSE06": 0.21, "DD-PBE0": 0.2, "HISS": 0.16, "HSE06, relaxed": 0.21}, {"member": "In:Ga:Zn = 3:1:2, cooled at 10 K/ps", "note": "Over 6 of 7 sites, with a standard error of about 0.07.", "r²SCAN": 0.13, "HSE06": 0.23, "DD-PBE0": 0.22, "HISS": 0.17, "HSE06, relaxed": 0.24}], "agreement": {"margin": 0.09, "all methods": {"on_each_member's_sign": {"agree": 3, "disagree": 0}, "on_each_pair's_order": {"agree": 2, "disagree": 0, "too_close_to_tell": 1}}, "HSE06 against r²SCAN": {"on_each_member's_sign": {"agree": 3, "disagree": 0}, "on_each_pair's_order": {"agree": 2, "disagree": 0, "too_close_to_tell": 1}, "mean_difference": 0.103, "mean_absolute_difference_as_percent_of_the_mean_size": 64.6, "mean_absolute_difference_in_changes_between_members_as_percent_of_their_mean_size": null}, "DD-PBE0 against r²SCAN": {"on_each_member's_sign": {"agree": 3, "disagree": 0}, "on_each_pair's_order": {"agree": 2, "disagree": 0, "too_close_to_tell": 1}, "mean_difference": 0.0933, "mean_absolute_difference_as_percent_of_the_mean_size": 58.3, "mean_absolute_difference_in_changes_between_members_as_percent_of_their_mean_size": null}, "HISS against r²SCAN": {"on_each_member's_sign": {"agree": 3, "disagree": 0}, "on_each_pair's_order": {"agree": 2, "disagree": 0, "too_close_to_tell": 1}, "mean_difference": 0.0433, "mean_absolute_difference_as_percent_of_the_mean_size": 27.1, "mean_absolute_difference_in_changes_between_members_as_percent_of_their_mean_size": null}, "HSE06, relaxed against r²SCAN": {"on_each_member's_sign": {"agree": 3, "disagree": 0}, "on_each_pair's_order": {"agree": 2, "disagree": 0, "too_close_to_tell": 1}, "mean_difference": 0.103, "mean_absolute_difference_as_percent_of_the_mean_size": 64.6, "mean_absolute_difference_in_changes_between_members_as_percent_of_their_mean_size": null}}}, {"quantity": "the mean over sites of the barrier of the lowest hop found at charge 0 (from H₂ to one H on metal and a hydroxyl), in eV", "methods_and_checks": ["Plane-wave PAW DFT, in periodic amorphous cells of about 72 metal atoms that a learned potential quenched and r²SCAN relaxed. r²SCAN found the structures, and the hybrids are single points there. DD-PBE0 has 1/ε∞ of exact exchange, and HISS is a double range-separated hybrid. \"HSE06, relaxed\" is no single point, but has each structure converged again in HSE06. At each charge DFT relaxed starting structures about the site, and for a full shell that stayed there a learned potential proposed more. The lowest form at the site was taken, which needn't be the lowest in the cell. Where hops were searched, it then settled, step by step, into any lower minimum that it reaches with its electrons kept, either over less than 0.2 eV or, if that minimum is no hop away, by a way no higher than its lowest hop. Values are for the settled form unless they say otherwise. Only intact H₂ was searched, and a split pair may lie lower. Its turning is treated as a harmonic vibration, which is crude in a wide void. A hop moves an O or H by over 1.5 Å to another site, or changes what an H is bonded to. It keeps any trapped electrons at every minimum and saddle on its way, and in r²SCAN has a barrier back of at least 0.15 eV. Its barrier is r²SCAN's highest saddle over the start, with no zero-point energy or correction for images. Where it has several, those within 0.1 eV of that one were tested too, and some lower ones, as where its prefactor is large. Its rate adds the waiting time over any of them that lengthens the wait by a quarter or more in some method. An untested one may still be the slowest. A rate is along that one way, and counts no time in any minimum but the start. A hop's end may fall further. A single hop may be undone, so these aren't the activation energies of diffusion. A hop is a site's lowest of its sort in r²SCAN, even where the defect would sooner ionise. A site has no value where none of that sort was converged, and may have none where its search suggests a lower one, so those that have one needn't be typical. Nor has it one in a method in which the hop is shallow, with a filled level at its start or a counted saddle over the conduction edge or within 0.3 eV of it. Two sites of a cell that give the same values, as where they lead to one form, count once. The methods share their sites, so they can agree on a difference that is only the sites' scatter, and the margin is only about one standard error of a difference. Against the RPA at the same structures, 36 barriers of defects with H were on average 12% lower in r²SCAN, and 7 to 8% in HSE06 and DD-PBE0, while HISS's scattered by 12%. For 24 of bare vacancies, the root mean square difference was 5% in HSE06 and DD-PBE0, 10% in r²SCAN and 14% in HISS. Converged again in cells eight times as large, in r²SCAN at the lower cutoff, 61 barriers moved by 0.10 eV (root mean square; 12% of their mean), and most where the defect rearranges the film widely. Nine more had saddles whose filled level lay over r²SCAN's conduction edge or within 0.3 eV of it, and at least four of those ionised. Even with their electrons kept at the defect, the nine fell by 25% on average (17% in HSE06 at those structures), and two by over 75%. We found no measured barrier or rate that is known to be this defect's, so these values are unchecked. Models of films' anneals and transistors' drift that were built on like calculations have missed their tests against measurements."], "members": [{"member": "In:Ga:Zn = 3:1:0, cooled at 10 K/ps", "note": "Over 7 of 8 sites, with a standard error of about 0.06.", "r²SCAN": 0.59, "HSE06": 0.61, "DD-PBE0": 0.62, "HISS": 0.73, "HSE06, relaxed": 0.62}, {"member": "In:Ga:Zn = 3:1:1, cooled at 10 K/ps", "note": "Over 8 of 8 sites, with a standard error of about 0.07.", "r²SCAN": 0.52, "HSE06": 0.56, "DD-PBE0": 0.57, "HISS": 0.68, "HSE06, relaxed": 0.56}, {"member": "In:Ga:Zn = 3:1:2, cooled at 10 K/ps", "note": "Over 6 of 7 sites, with a standard error of about 0.10.", "r²SCAN": 0.55, "HSE06": 0.57, "DD-PBE0": 0.57, "HISS": 0.66, "HSE06, relaxed": 0.57}], "agreement": {"margin": 0.14, "all methods": {"on_each_member's_sign": {"agree": 3, "disagree": 0}, "on_each_pair's_order": {"agree": 0, "disagree": 0, "too_close_to_tell": 3}}, "HSE06 against r²SCAN": {"on_each_member's_sign": {"agree": 3, "disagree": 0}, "on_each_pair's_order": {"agree": 0, "disagree": 0, "too_close_to_tell": 3}, "mean_difference": 0.0267, "mean_absolute_difference_as_percent_of_the_mean_size": 4.8, "mean_absolute_difference_in_changes_between_members_as_percent_of_their_mean_size": null}, "DD-PBE0 against r²SCAN": {"on_each_member's_sign": {"agree": 3, "disagree": 0}, "on_each_pair's_order": {"agree": 0, "disagree": 0, "too_close_to_tell": 3}, "mean_difference": 0.0333, "mean_absolute_difference_as_percent_of_the_mean_size": 6.0, "mean_absolute_difference_in_changes_between_members_as_percent_of_their_mean_size": null}, "HISS against r²SCAN": {"on_each_member's_sign": {"agree": 3, "disagree": 0}, "on_each_pair's_order": {"agree": 0, "disagree": 0, "too_close_to_tell": 3}, "mean_difference": 0.137, "mean_absolute_difference_as_percent_of_the_mean_size": 24.7, "mean_absolute_difference_in_changes_between_members_as_percent_of_their_mean_size": null}, "HSE06, relaxed against r²SCAN": {"on_each_member's_sign": {"agree": 3, "disagree": 0}, "on_each_pair's_order": {"agree": 0, "disagree": 0, "too_close_to_tell": 3}, "mean_difference": 0.03, "mean_absolute_difference_as_percent_of_the_mean_size": 5.4, "mean_absolute_difference_in_changes_between_members_as_percent_of_their_mean_size": null}}}, {"quantity": "the mean over sites of log10 of the rate per second of the lowest hop found at charge 0 (from H₂ to one H on metal and a hydroxyl), at 400 °C", "methods_and_checks": ["Plane-wave PAW DFT, in periodic amorphous cells of about 72 metal atoms that a learned potential quenched and r²SCAN relaxed. r²SCAN found the structures, and the hybrids are single points there. DD-PBE0 has 1/ε∞ of exact exchange, and HISS is a double range-separated hybrid. \"HSE06, relaxed\" is no single point, but has each structure converged again in HSE06. At each charge DFT relaxed starting structures about the site, and for a full shell that stayed there a learned potential proposed more. The lowest form at the site was taken, which needn't be the lowest in the cell. Where hops were searched, it then settled, step by step, into any lower minimum that it reaches with its electrons kept, either over less than 0.2 eV or, if that minimum is no hop away, by a way no higher than its lowest hop. Values are for the settled form unless they say otherwise. Only intact H₂ was searched, and a split pair may lie lower. Its turning is treated as a harmonic vibration, which is crude in a wide void. A hop moves an O or H by over 1.5 Å to another site, or changes what an H is bonded to. It keeps any trapped electrons at every minimum and saddle on its way, and in r²SCAN has a barrier back of at least 0.15 eV. Its barrier is r²SCAN's highest saddle over the start, with no zero-point energy or correction for images. Where it has several, those within 0.1 eV of that one were tested too, and some lower ones, as where its prefactor is large. Its rate adds the waiting time over any of them that lengthens the wait by a quarter or more in some method. An untested one may still be the slowest. A rate is along that one way, and counts no time in any minimum but the start. A hop's end may fall further. A single hop may be undone, so these aren't the activation energies of diffusion. A hop is a site's lowest of its sort in r²SCAN, even where the defect would sooner ionise. A site has no value where none of that sort was converged, and may have none where its search suggests a lower one, so those that have one needn't be typical. Nor has it one in a method in which the hop is shallow, with a filled level at its start or a counted saddle over the conduction edge or within 0.3 eV of it. Rates are from harmonic transition-state theory with quantum modes and no thermal expansion, times Skodje and Truhlar's tunnelling factor for a parabolic barrier. A prefactor is one saddle's rate divided by exp(−barrier/kT), so it includes the zero-point energy, which the barrier leaves out. Every method's rate has r²SCAN's prefactor, in which any other mode within 15 cm⁻¹ of zero counts as 15. Two sites of a cell that give the same values, as where they lead to one form, count once. The methods share their sites, so they can agree on a difference that is only the sites' scatter, and the margin is only about one standard error of a difference. Against the RPA at the same structures, 36 barriers of defects with H were on average 12% lower in r²SCAN, and 7 to 8% in HSE06 and DD-PBE0, while HISS's scattered by 12%. For 24 of bare vacancies, the root mean square difference was 5% in HSE06 and DD-PBE0, 10% in r²SCAN and 14% in HISS. Converged again in cells eight times as large, in r²SCAN at the lower cutoff, 61 barriers moved by 0.10 eV (root mean square; 12% of their mean), and most where the defect rearranges the film widely. Nine more had saddles whose filled level lay over r²SCAN's conduction edge or within 0.3 eV of it, and at least four of those ionised. Even with their electrons kept at the defect, the nine fell by 25% on average (17% in HSE06 at those structures), and two by over 75%. We found no measured barrier or rate that is known to be this defect's, so these values are unchecked. Models of films' anneals and transistors' drift that were built on like calculations have missed their tests against measurements."], "members": [{"member": "In:Ga:Zn = 3:1:0, cooled at 10 K/ps", "note": "Over 7 of 8 sites, with a standard error of about 0.38.", "r²SCAN": 8.8, "HSE06": 8.6, "DD-PBE0": 8.5, "HISS": 7.7, "HSE06, relaxed": 8.5}, {"member": "In:Ga:Zn = 3:1:1, cooled at 10 K/ps", "note": "Over 8 of 8 sites, with a standard error of about 0.48.", "r²SCAN": 8.7, "HSE06": 8.4, "DD-PBE0": 8.4, "HISS": 7.5, "HSE06, relaxed": 8.4}, {"member": "In:Ga:Zn = 3:1:2, cooled at 10 K/ps", "note": "Over 6 of 7 sites, with a standard error of about 0.68.", "r²SCAN": 8.1, "HSE06": 8.0, "DD-PBE0": 7.9, "HISS": 7.3, "HSE06, relaxed": 8.0}], "agreement": {"margin": 0.96, "all methods": {"on_each_member's_sign": {"agree": 3, "disagree": 0}, "on_each_pair's_order": {"agree": 0, "disagree": 0, "too_close_to_tell": 3}}, "HSE06 against r²SCAN": {"on_each_member's_sign": {"agree": 3, "disagree": 0}, "on_each_pair's_order": {"agree": 0, "disagree": 0, "too_close_to_tell": 3}, "mean_difference": -0.2, "mean_absolute_difference_as_percent_of_the_mean_size": 2.3, "mean_absolute_difference_in_changes_between_members_as_percent_of_their_mean_size": null}, "DD-PBE0 against r²SCAN": {"on_each_member's_sign": {"agree": 3, "disagree": 0}, "on_each_pair's_order": {"agree": 0, "disagree": 0, "too_close_to_tell": 3}, "mean_difference": -0.267, "mean_absolute_difference_as_percent_of_the_mean_size": 3.1, "mean_absolute_difference_in_changes_between_members_as_percent_of_their_mean_size": null}, "HISS against r²SCAN": {"on_each_member's_sign": {"agree": 3, "disagree": 0}, "on_each_pair's_order": {"agree": 0, "disagree": 0, "too_close_to_tell": 3}, "mean_difference": -1.03, "mean_absolute_difference_as_percent_of_the_mean_size": 12.1, "mean_absolute_difference_in_changes_between_members_as_percent_of_their_mean_size": null}, "HSE06, relaxed against r²SCAN": {"on_each_member's_sign": {"agree": 3, "disagree": 0}, "on_each_pair's_order": {"agree": 0, "disagree": 0, "too_close_to_tell": 3}, "mean_difference": -0.233, "mean_absolute_difference_as_percent_of_the_mean_size": 2.7, "mean_absolute_difference_in_changes_between_members_as_percent_of_their_mean_size": null}}}, {"quantity": "the mean over sites of the barrier of the lowest hop found at charge 0 (H₂ moves to another place), in eV", "methods_and_checks": ["Plane-wave PAW DFT, in periodic amorphous cells of about 72 metal atoms that a learned potential quenched and r²SCAN relaxed. r²SCAN found the structures, and the hybrids are single points there. DD-PBE0 has 1/ε∞ of exact exchange, and HISS is a double range-separated hybrid. \"HSE06, relaxed\" is no single point, but has each structure converged again in HSE06. At each charge DFT relaxed starting structures about the site, and for a full shell that stayed there a learned potential proposed more. The lowest form at the site was taken, which needn't be the lowest in the cell. Where hops were searched, it then settled, step by step, into any lower minimum that it reaches with its electrons kept, either over less than 0.2 eV or, if that minimum is no hop away, by a way no higher than its lowest hop. Values are for the settled form unless they say otherwise. Only intact H₂ was searched, and a split pair may lie lower. Its turning is treated as a harmonic vibration, which is crude in a wide void. A hop moves an O or H by over 1.5 Å to another site, or changes what an H is bonded to. It keeps any trapped electrons at every minimum and saddle on its way, and in r²SCAN has a barrier back of at least 0.15 eV. Its barrier is r²SCAN's highest saddle over the start, with no zero-point energy or correction for images. Where it has several, those within 0.1 eV of that one were tested too, and some lower ones, as where its prefactor is large. Its rate adds the waiting time over any of them that lengthens the wait by a quarter or more in some method. An untested one may still be the slowest. A rate is along that one way, and counts no time in any minimum but the start. A hop's end may fall further. A single hop may be undone, so these aren't the activation energies of diffusion. A hop is a site's lowest of its sort in r²SCAN, even where the defect would sooner ionise. A site has no value where none of that sort was converged, and may have none where its search suggests a lower one, so those that have one needn't be typical. Nor has it one in a method in which the hop is shallow, with a filled level at its start or a counted saddle over the conduction edge or within 0.3 eV of it. Two sites of a cell that give the same values, as where they lead to one form, count once. The methods share their sites, so they can agree on a difference that is only the sites' scatter, and the margin is only about one standard error of a difference. Against the RPA at the same structures, 36 barriers of defects with H were on average 12% lower in r²SCAN, and 7 to 8% in HSE06 and DD-PBE0, while HISS's scattered by 12%. For 24 of bare vacancies, the root mean square difference was 5% in HSE06 and DD-PBE0, 10% in r²SCAN and 14% in HISS. Converged again in cells eight times as large, in r²SCAN at the lower cutoff, 61 barriers moved by 0.10 eV (root mean square; 12% of their mean), and most where the defect rearranges the film widely. Nine more had saddles whose filled level lay over r²SCAN's conduction edge or within 0.3 eV of it, and at least four of those ionised. Even with their electrons kept at the defect, the nine fell by 25% on average (17% in HSE06 at those structures), and two by over 75%. We found no measured barrier or rate that is known to be this defect's, so these values are unchecked. Models of films' anneals and transistors' drift that were built on like calculations have missed their tests against measurements."], "members": [{"member": "In:Ga:Zn = 3:1:0, cooled at 10 K/ps", "note": "Over 7 of 8 sites, with a standard error of about 0.25.", "r²SCAN": 0.79, "HSE06": 0.75, "DD-PBE0": 0.75, "HISS": 0.74, "HSE06, relaxed": 0.76}, {"member": "In:Ga:Zn = 3:1:1, cooled at 10 K/ps", "note": "Over 7 of 8 sites, with a standard error of about 0.21.", "r²SCAN": 1.05, "HSE06": 1.01, "DD-PBE0": 1.0, "HISS": 0.98, "HSE06, relaxed": 1.01}, {"member": "In:Ga:Zn = 3:1:2, cooled at 10 K/ps", "note": "Over 6 of 7 sites, with a standard error of about 0.19.", "r²SCAN": 0.97, "HSE06": 0.95, "DD-PBE0": 0.95, "HISS": 0.94, "HSE06, relaxed": 0.94}], "agreement": {"margin": 0.35, "all methods": {"on_each_member's_sign": {"agree": 3, "disagree": 0}, "on_each_pair's_order": {"agree": 0, "disagree": 0, "too_close_to_tell": 3}}, "HSE06 against r²SCAN": {"on_each_member's_sign": {"agree": 3, "disagree": 0}, "on_each_pair's_order": {"agree": 0, "disagree": 0, "too_close_to_tell": 3}, "mean_difference": -0.0333, "mean_absolute_difference_as_percent_of_the_mean_size": 3.6, "mean_absolute_difference_in_changes_between_members_as_percent_of_their_mean_size": null}, "DD-PBE0 against r²SCAN": {"on_each_member's_sign": {"agree": 3, "disagree": 0}, "on_each_pair's_order": {"agree": 0, "disagree": 0, "too_close_to_tell": 3}, "mean_difference": -0.0367, "mean_absolute_difference_as_percent_of_the_mean_size": 3.9, "mean_absolute_difference_in_changes_between_members_as_percent_of_their_mean_size": null}, "HISS against r²SCAN": {"on_each_member's_sign": {"agree": 3, "disagree": 0}, "on_each_pair's_order": {"agree": 0, "disagree": 0, "too_close_to_tell": 3}, "mean_difference": -0.05, "mean_absolute_difference_as_percent_of_the_mean_size": 5.3, "mean_absolute_difference_in_changes_between_members_as_percent_of_their_mean_size": null}, "HSE06, relaxed against r²SCAN": {"on_each_member's_sign": {"agree": 3, "disagree": 0}, "on_each_pair's_order": {"agree": 0, "disagree": 0, "too_close_to_tell": 3}, "mean_difference": -0.0333, "mean_absolute_difference_as_percent_of_the_mean_size": 3.6, "mean_absolute_difference_in_changes_between_members_as_percent_of_their_mean_size": null}}}, {"quantity": "the mean over sites of log10 of the rate per second of the lowest hop found at charge 0 (H₂ moves to another place), at 400 °C", "methods_and_checks": ["Plane-wave PAW DFT, in periodic amorphous cells of about 72 metal atoms that a learned potential quenched and r²SCAN relaxed. r²SCAN found the structures, and the hybrids are single points there. DD-PBE0 has 1/ε∞ of exact exchange, and HISS is a double range-separated hybrid. \"HSE06, relaxed\" is no single point, but has each structure converged again in HSE06. At each charge DFT relaxed starting structures about the site, and for a full shell that stayed there a learned potential proposed more. The lowest form at the site was taken, which needn't be the lowest in the cell. Where hops were searched, it then settled, step by step, into any lower minimum that it reaches with its electrons kept, either over less than 0.2 eV or, if that minimum is no hop away, by a way no higher than its lowest hop. Values are for the settled form unless they say otherwise. Only intact H₂ was searched, and a split pair may lie lower. Its turning is treated as a harmonic vibration, which is crude in a wide void. A hop moves an O or H by over 1.5 Å to another site, or changes what an H is bonded to. It keeps any trapped electrons at every minimum and saddle on its way, and in r²SCAN has a barrier back of at least 0.15 eV. Its barrier is r²SCAN's highest saddle over the start, with no zero-point energy or correction for images. Where it has several, those within 0.1 eV of that one were tested too, and some lower ones, as where its prefactor is large. Its rate adds the waiting time over any of them that lengthens the wait by a quarter or more in some method. An untested one may still be the slowest. A rate is along that one way, and counts no time in any minimum but the start. A hop's end may fall further. A single hop may be undone, so these aren't the activation energies of diffusion. A hop is a site's lowest of its sort in r²SCAN, even where the defect would sooner ionise. A site has no value where none of that sort was converged, and may have none where its search suggests a lower one, so those that have one needn't be typical. Nor has it one in a method in which the hop is shallow, with a filled level at its start or a counted saddle over the conduction edge or within 0.3 eV of it. Rates are from harmonic transition-state theory with quantum modes and no thermal expansion, times Skodje and Truhlar's tunnelling factor for a parabolic barrier. A prefactor is one saddle's rate divided by exp(−barrier/kT), so it includes the zero-point energy, which the barrier leaves out. Every method's rate has r²SCAN's prefactor, in which any other mode within 15 cm⁻¹ of zero counts as 15. Two sites of a cell that give the same values, as where they lead to one form, count once. The methods share their sites, so they can agree on a difference that is only the sites' scatter, and the margin is only about one standard error of a difference. Against the RPA at the same structures, 36 barriers of defects with H were on average 12% lower in r²SCAN, and 7 to 8% in HSE06 and DD-PBE0, while HISS's scattered by 12%. For 24 of bare vacancies, the root mean square difference was 5% in HSE06 and DD-PBE0, 10% in r²SCAN and 14% in HISS. Converged again in cells eight times as large, in r²SCAN at the lower cutoff, 61 barriers moved by 0.10 eV (root mean square; 12% of their mean), and most where the defect rearranges the film widely. Nine more had saddles whose filled level lay over r²SCAN's conduction edge or within 0.3 eV of it, and at least four of those ionised. Even with their electrons kept at the defect, the nine fell by 25% on average (17% in HSE06 at those structures), and two by over 75%. We found no measured barrier or rate that is known to be this defect's, so these values are unchecked. Models of films' anneals and transistors' drift that were built on like calculations have missed their tests against measurements."], "members": [{"member": "In:Ga:Zn = 3:1:0, cooled at 10 K/ps", "note": "Over 7 of 8 sites, with a standard error of about 1.91.", "r²SCAN": 6.5, "HSE06": 6.7, "DD-PBE0": 6.7, "HISS": 6.8, "HSE06, relaxed": 6.7}, {"member": "In:Ga:Zn = 3:1:1, cooled at 10 K/ps", "note": "Over 7 of 8 sites, with a standard error of about 1.90.", "r²SCAN": 4.1, "HSE06": 4.4, "DD-PBE0": 4.4, "HISS": 4.6, "HSE06, relaxed": 4.4}, {"member": "In:Ga:Zn = 3:1:2, cooled at 10 K/ps", "note": "Over 6 of 7 sites, with a standard error of about 1.47.", "r²SCAN": 4.6, "HSE06": 4.8, "DD-PBE0": 4.8, "HISS": 4.8, "HSE06, relaxed": 4.8}], "agreement": {"margin": 2.7, "all methods": {"on_each_member's_sign": {"agree": 3, "disagree": 0}, "on_each_pair's_order": {"agree": 0, "disagree": 0, "too_close_to_tell": 3}}, "HSE06 against r²SCAN": {"on_each_member's_sign": {"agree": 3, "disagree": 0}, "on_each_pair's_order": {"agree": 0, "disagree": 0, "too_close_to_tell": 3}, "mean_difference": 0.233, "mean_absolute_difference_as_percent_of_the_mean_size": 4.6, "mean_absolute_difference_in_changes_between_members_as_percent_of_their_mean_size": null}, "DD-PBE0 against r²SCAN": {"on_each_member's_sign": {"agree": 3, "disagree": 0}, "on_each_pair's_order": {"agree": 0, "disagree": 0, "too_close_to_tell": 3}, "mean_difference": 0.233, "mean_absolute_difference_as_percent_of_the_mean_size": 4.6, "mean_absolute_difference_in_changes_between_members_as_percent_of_their_mean_size": null}, "HISS against r²SCAN": {"on_each_member's_sign": {"agree": 3, "disagree": 0}, "on_each_pair's_order": {"agree": 0, "disagree": 0, "too_close_to_tell": 3}, "mean_difference": 0.333, "mean_absolute_difference_as_percent_of_the_mean_size": 6.6, "mean_absolute_difference_in_changes_between_members_as_percent_of_their_mean_size": null}, "HSE06, relaxed against r²SCAN": {"on_each_member's_sign": {"agree": 3, "disagree": 0}, "on_each_pair's_order": {"agree": 0, "disagree": 0, "too_close_to_tell": 3}, "mean_difference": 0.233, "mean_absolute_difference_as_percent_of_the_mean_size": 4.6, "mean_absolute_difference_in_changes_between_members_as_percent_of_their_mean_size": null}}}]}